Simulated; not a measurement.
{"formula": "La3Ag2Ga", "space_group": "P4/mmm", "property": "barrier to an atom's migration", "of": {"atom": "La", "mechanism": "vacancy", "path": "the easiest that leads in all three directions"}, "method": {"name": "r²SCAN in a supercell, on paths from nudged elastic bands in the learned potential PET-OMat", "program": "The DFT code, with UPET 0.3.1 and ASE 3.30 for the paths", "known_error": "For vacancies in eight pure metals in our tests, plain r²SCAN missed measured barriers by 0.12 eV on average."}, "notes": ["The barrier is the least energy, above the lowest form of one isolated vacancy, at which the hops that were found join into one network in three directions. The energy to make the vacancy, its binding to other defects, and zero-point motion are left out.", "The supercell has 54 atoms and repeats every 11.4 Å, with the crystal's lattice held. The vacancy is neutral, since the crystal is a metal.", "The potential's own figures come from structures that the learned potential PET-OMat relaxed and DFT didn't. The potential was trained on PBE.", "Within one search, any second potential only recalculates the energies, with no atom moved, and its figures aren't given here.", "An element's sites are numbered in the order in which the structure lists them.", "The search follows a limited number of forms and hops, and can miss a lower path.", "Fixed settings of the search for hops, unless a run says otherwise: BFGS relaxes the defect's forms to 0.015 eV/Å or for 150 steps, whichever comes first. Each hop is first relaxed halfway along, in up to 5 of the roomiest ways past the atoms in between. Only hops that may bear on a barrier, and a few more, get a band, by one of those ways. Another way gets one only if its middle lies below that band's top, so a lower way can be missed. A band starts with 5 to 9 images between its ends, and has springs of 1 eV/Å² and the improved tangent. FIRE moves it to 0.3 eV/Å or for 25 steps, and then, with its top image climbing and looser limits for the others, to 0.04 eV/Å or for 80 steps. A band that passes a resting place is split there. A top image that hasn't settled is then moved on its own, by BFGS. A hop is given up if its ends relax to other places, if over 0.12 eV/Å is left on its top image, or if an atom jumps over 2.2 Å between images. In a larger cell BFGS relaxes each form and saddle to 0.01 eV/Å or for 110 steps, with a saddle kept from moving along its unstable mode, or along its band if none is found. It counts as lost there if its fastest atom's distance to one of its 4 nearest neighbours changes by over 0.3 Å. Any band still running 120 minutes into the search is stopped, and so is any relaxation at 180 minutes.", "Fixed settings of the denser bands in PET-OMat: up to 12 hops that still have no saddle, and may decide the easiest path or the barrier that was asked for, get such bands from two starts, and keep the lower. Those have 7 to 35 images between their ends, whatever number the run has set, and springs of 5 eV/Å². FIRE moves them whole for up to 250 steps, and only then do their top images climb, by BFGS. They are given up 220 minutes into the search, and in this potential the search's other two limits on time are 180 minutes longer than usual.", "Fixed settings of DFT's correction of a hop: it takes up to 10 quasi-Newton steps, which start from the potential's force constants and move no atom over 0.2 Å. They end once the next is predicted to change the energy by under 0.02 eV, or 0.06 after the last that is allowed, and that change is added. A saddle whose first forces reach 0.15 eV/Å (rms) is also tested by a step off it, if any step is left."], "caution": "Some of these results are doubtful; see the notes after them.", "values": {"barrier_in_all_three_directions_eV": 0.76, "hops_calculated_in_DFT": [{"between": "La1 and La2", "length_Å": 3.88, "direction": "along c", "saddle_above_the_lowest_form_eV": 0.34}, {"between": "La2 and La2", "length_Å": 3.68, "direction": "along c", "saddle_above_the_lowest_form_eV": 0.76}], "neighbours_of_the_moving_atom": {"at_the_limiting_saddle": "4 Ga at 3.06 Å and 8 La at 4.14 to 4.17 Å", "nearest_other_atom_there": "Ag at 4.47 Å", "nearest_Ga_there_had_they_not_moved": "2.68 Å", "nearest_Ga_when_it_is_on_its_lattice_site": "4 at 3.25 Å"}, "by_the_learned_potential_alone": {"barrier_in_all_three_directions_without_size_correction_eV": null, "energies_along_the_limiting_hop_without_size_correction_eV": [0.32, 0.39, 0.57, 0.84, 1.01, 0.88, 0.59, 0.4, 0.34], "limiting_hop_bows_by_Å": 0.0}}, "structure": {"cell": {"a": 3.793, "c": 11.445}, "sites": [["La", "1a", 0, 0, 0], ["La", "2g", 0, 0, 0.3391], ["Ag", "2h", 0.5, 0.5, 0.1659], ["Ga", "1d", 0.5, 0.5, 0.5]], "relaxed_in": "r²SCAN", "starting_structure": "a calculated one from the Alexandria database"}, "ground_state": {"method": "r²SCAN", "program": "dft", "energy_above_hull_meV_per_atom": 20, "magnetic_order": "ferromagnetic", "kind_of_order_is_decided_in_this_method": false}, "notes_on_the_results": {"notes": ["As the potential relaxes it in this supercell, without DFT, the vacancy is lowest at La1. It is 0.32 eV higher at La2.", "The path also needs 1 other kind of hop, with a lower saddle, which this calculation left to the potential. Only hops between La's own sites were tried, though in an alloy a path through another element's may be lower.", "The barrier isn't corrected for the strain between the defect and its periodic copies, which is often worth 0.1 eV. The potential's correction, from a cell of 216 atoms (19.8 Å), wasn't applied, since the potential misses r²SCAN's energy for a form or saddle here by over 0.2 eV. With the larger cell's energies, the potential's own barrier would go from 1.01 to 0.89 eV. No elastic band was run there, and its forms and saddles were only relaxed again, so one of them may have turned into another.", "The supercell's net moment is 2.5 μB with the vacancy at rest, and 1.2 at the saddle. Each was started from one pattern of spins, and other states of the spins or orbitals, which weren't searched, could shift the barrier.", "On the potential's vacancy and saddle, r²SCAN found forces of 0.05 eV/Å (rms). Relaxing them in r²SCAN moved atoms by up to 0.14 Å. That took 1 step for the vacancy and 1 step for the saddle.", "Of 8 candidate hops, the potential has a finished band for 4. With no correction for the cell's size, it has the limiting hop's top at 1.01 eV. The lowest hops that this calculation left to the potential are one from La1 to La1, of 3.79 Å along a, with its top at 0.38 eV; one from La2 to La2, of 3.79 Å along a, at 1.00 eV. Those with no finished band include one from La1 to La2, of 5.43 Å in the ac plane, whose roughly relaxed middle lies at 2.91 eV.", "The easiest path, which crosses the crystal in the ab plane, takes 0.06 eV, by a calculation that rests partly on structures which only the potential relaxed.", "The potential's own barrier has no value, since the top of a hop that may decide the barrier changes from 0.38 to 0.60 eV between supercells of 54 and 216 atoms. Taken as they stand, its energies give 1.01 eV in this supercell. PET-OMat takes no spins as input, and learned mostly from parallel ones.", "The remaining notes are on the crystal's structure and ground state.", "The magnetic order is undecided, since the lowest states are too close to rank with confidence. DFT often gives a metal weak moments that the real one lacks, so this one's may not be real."]}, "run_times": {"this_property": ["The learned potential PET-OMat, relaxations and nudged elastic bands for a vacancy's hops, then single points of the smaller cell in MACE-MPA-0 (53 atoms, at least 4 paths, minima and saddles relaxed again with 215 atoms): 2.2 min on 16 vCPUs (Intel Xeon).", "The learned potential PET-OMat, finite-difference Hessian to precondition DFT's steps, 3 runs (53 atoms): 20 to 23 s each on 4 vCPUs, summing to 65 s.", "r²SCAN single point, 11 runs (53 atoms, 36 k-points, spin-polarised): 87 s to 10 min each on 16 vCPUs (Intel Xeon), summing to 61 min.", "Together these used 17 vCPU-hours."]}}